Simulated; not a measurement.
{"formula": "La2Ag4Al5", "space_group": "Fmmm", "property": "orbital make-up of the electronic states", "method": {"name": "r²SCAN, with Löwdin's projections of the states", "program": "our DFT code", "known_error": "In our tests on 61 crystals, our DFT code and VASP agreed within 0.05 eV on a centre and 1 point on a share nine times in ten, but another choice of orbitals often changes a share by 10 to 60% of itself, and typically moves a centre by 0.1 eV, or by 0.3 for an early metal's d and 0.7 for a metal's p."}, "notes": ["Our DFT code projects the states on free atoms' orbitals, made orthogonal by Löwdin's method, and our own script averages over energy, so counts and shares are approximate.", "A shell's centre is the mean energy of the middle 80% of its filled states, over all its element's atoms, and its marks are the means around their 10% and 90% points. Its count includes its share of the bonds, so a formally empty shell has one too.", "Energies are from the Fermi level, and states are counted down to −12 eV, or −17 for La 5d and Al 3p. A shell may have gaps between its marks, so its centre is a mean and needn't be a level. Weight in a distant band can pull a mark far out, and the centre too.", "Densities of states are of both spins, and are converged to about 5%, except beside narrow peaks and in dips. Those at the Fermi level are averaged over about 0.1 eV, so beside a steep edge they take in its tail.", "The rest of the states lies in shells that aren't named, such as most elements' outer s, or in no orbital, as between the atoms. Most metals' empty p shells aren't projected on, so their neighbours' counts and shares take in part of that weight.", "The d shell of La is wide enough to take in part of the neighbours' states, so its weight in the filled states and at the Fermi level can be too high.", "The f shell of La is empty in the free atom, so its count is mixed in from other states, and its weight in the filled states and at the Fermi level depends much on the projection."], "structure": {"cell": {"a": 5.536, "b": 9.812, "c": 17.094}, "sites": [["La", "8i", 0, 0, 0.3789], ["Ag", "16m", 0, 0.1635, 0.1303], ["Al", "4a", 0, 0, 0], ["Al", "8e", 0.25, 0.25, 0], ["Al", "8f", 0.25, 0.25, 0.25]], "relaxed_in": "r²SCAN", "starting_structure": "a calculated one from the Alexandria database"}, "values": {"filled_shells": {"La 5d": {"electrons_per_atom": 2.2, "centre_eV": -2.39, "lower_mark_eV": -6.5, "upper_mark_eV": -0.4}, "La 4f": {"electrons_per_atom": 0.2, "centre_eV": -1.78, "lower_mark_eV": -5.9, "upper_mark_eV": -0.2}, "Ag 4d": {"electrons_per_atom": 9.7, "centre_eV": -5.83, "lower_mark_eV": -6.6, "upper_mark_eV": -4.8}, "Al 3p": {"electrons_per_atom": 2.4, "centre_eV": -3.08, "lower_mark_eV": -7.0, "upper_mark_eV": -0.7}}, "states_at_the_fermi_level_per_eV_per_atom": 0.35, "mean_states_per_eV_per_atom_in_ranges_from_the_fermi_level": {"−1.5 to 0 eV": 0.4, "−0.3 to 0 eV": 0.31, "0 to 0.3 eV": 0.36, "0 to 1.5 eV": 0.49}, "shares_at_the_fermi_level_percent": {"Al 3p": 42, "La 5d": 31, "Ag 4d": 6, "La 4f": 5, "the rest": 17}, "states_at_the_fermi_level_per_eV_per_atom_of_its_element": {"La 5d": 0.59, "La 4f": 0.092, "Ag 4d": 0.057, "Al 3p": 0.32}}, "ground_state": {"method": "r²SCAN", "program": "our DFT code", "energy_above_hull_meV_per_atom": 76, "magnetic_order": "none"}, "notes_on_the_results": {"notes": ["Within 1.5 eV of the Fermi level the density of states, per eV and atom and averaged over about 0.1 eV, is highest (0.84) at the upper end of that range. Within 1.5 eV of the Fermi level it is lowest (0.28) at −0.30 eV."]}, "run_times": {"this_property": ["Our DFT code, r²SCAN single point with density of states (11 atoms, 8×8×8 k-mesh, 14×14×14 k-mesh for the density of states): 61 s on 16 vCPUs (Intel Xeon)."]}}